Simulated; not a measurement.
{"formula": "PbS", "space_group": "Pnma", "property": "phonon-limited carrier mobility", "of": {"carriers": "electrons"}, "method": {"name": "Iterated Boltzmann equation with all phonons and electron–phonon matrix elements in PBEsol at the structure given, dipoles and quadrupoles included, on bands that our own script fitted to HSE06's, with spin–orbit coupling in the bands but not in the permittivities", "program": "ABINIT 10.8.3, and our DFT code for HSE06's bands", "known_error": "It leaves out defects, dopants and two-phonon scattering, and in our tests on ten mobilities it gave 0.7 to 3.2 times the measured value, and typically 1.7 times. None of those ten was across layers, where GaSe's electrons got 5 to 6.5 times their measured mobility."}, "notes": ["The conductivity mass is the harmonic mean over three axes.", "Values without an axis are means over directions.", "Spin–orbit coupling, which the permittivities lack, can bring the bands' edges up to about 1 eV closer with so heavy an element, so the electronic permittivity may be too low.", "The remaining notes are on the crystal's structure and ground state.", "Without spin–orbit coupling, the gap in r²SCAN+rVV10 of a compound of Pb, Bi or Po can be far wider than the real one, as it is in PbTe and Bi₂Te₃.", "With spin–orbit coupling a gap in r²SCAN+rVV10 is usually too narrow, so it needn't be nearer the real one than the gap without."], "caution": "Some of these results are doubtful; see the notes after them.", "values": {"drift_mobility_300K_cm2_per_V_s": 110, "drift_mobility_by_axis_300K_cm2_per_V_s": {"a": 98, "b": 130, "c": 120}, "weighted_mobility_300K_cm2_per_V_s": 45, "diffusion_coefficient_300K_cm2_per_s": 2.8, "momentum_relaxation_time_300K_fs": 21, "acoustic_branches_share_of_resistance_to_nearest_5_percent": null, "conductivity_mass_300K_in_electron_masses": 0.33, "conductivity_mass_by_axis_300K_in_electron_masses": {"a": 0.4, "b": 0.29, "c": 0.31}, "density_of_states_mass_of_all_valleys_300K_in_electron_masses": 0.54, "effective_density_of_states_300K_1e19_per_cm3": 0.99, "modelled_seebeck_coefficient_at_1e18_per_cm3_300K_microvolt_per_K": -390, "modelled_highest_power_factor_300K_microwatt_per_cm_K2": 7.9, "electronic_permittivity": 11.9, "static_permittivity": 50.5, "highest_phonon_energy_meV": 31}, "structure": {"cell": {"a": 11.773, "b": 4.202, "c": 4.236}, "sites": [["Pb", "4c", 0.1253, 0.25, 0.1369], ["S", "4c", 0.3566, 0.25, 0.0792]], "relaxed_in": "r²SCAN+rVV10", "starting_structure": "a calculated one from the Materials Project"}, "ground_state": {"method": "r²SCAN+rVV10", "program": "our DFT code", "energy_above_hull_meV_per_atom": 14, "magnetic_order": "none"}, "notes_on_the_results": {"notes": ["Of the electrons, 91% lie in two valleys near k = (0, 0, 0.4) in the cell's reciprocal vectors and 9% in two valleys near k = (0, 0.37, 0) in the cell's reciprocal vectors (45 meV further from the gap). HSE06 can misplace one valley against another by 0.1 eV, which could change the mobility severalfold. The valleys' places and number are PBEsol's.", "The acoustic phonons' share of the resistance wasn't found, since a run with them alone didn't converge.", "The permittivities are PBEsol's, with its gap widened by 0.66 eV, as much as HSE06 widens it between PBEsol's edges. 1/ε∞ − 1/ε₀, together with the polar phonons' energy, sets how strongly those of long wavelength scatter. At shorter wavelengths the scattering keeps more of PBEsol's own screening.", "The Seebeck coefficient and the power factor are from a model with these carriers alone, in which the conductivity is a power of the energy, fitted to the Boltzmann equation's solution. The power factor is the highest within the doping that the model covers, at about 2 × 10¹⁹ per cm³. The model leaves out scattering by dopants, screening by their carriers, and phonon drag. In our tests on 19 samples of seven crystals, within the doping that it covers, it gave 0.3 to 1.4 times the measured Seebeck coefficients, and typically 0.8 times. It gave 1.2 to 6 times four measured power factors. With a third as many wavevectors the power factor is 12% higher.", "With PBEsol's own bands (conductivity mass 0.28 mₑ) and electronic permittivity (14.3), the mobility would be about 1.5 times as high. With a third as many wavevectors for the carriers, the mobility is 9% higher, so a finer mesh would probably lower it further. That is for the mean. The coarser mesh gives 110 along a, 140 along b and 120 along c.", "The phonon that bends the layers is hard to interpolate, and its speed wasn't corrected, so the scattering by it may be wrong.", "So large a static permittivity rests on soft harmonic phonons, in a functional that didn't relax the structure, and may be far off. Seven such crystals got 0.5 to 4.7 times their measured values, and typically 1.2 times.", "The power factor's model takes all the valleys as one band. Where some lie a little further from the gap, as here, that can leave it too low, by as much as half.", "The remaining notes are on the crystal's structure and ground state.", "Started from a learned potential's guess instead, DFT relaxes the crystal into another form, with space group Fm-3m and 26.22 Å³ per atom, which is 14 meV per atom lower.", "The crystal lies 14 meV per atom above another structure of this formula, a measured one (COD 9013402) in space group Fm-3m."]}, "run_times": {"this_property": ["ABINIT, PBEsol search for band valleys with its ground state (8 atoms, bands with spin–orbit coupling): 28 min on 32 vCPUs (AMD EPYC).", "ABINIT, PBEsol DFPT electron–phonon coupling with its ground state and iterative Boltzmann mobilities (8 atoms, 32-point q-mesh, k-meshes up to 16×48×42 near the band edge, bands with spin–orbit coupling): 2.1 h on 60 vCPUs (AMD EPYC)."]}}